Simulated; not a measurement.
{"formula": "CsPa2O6", "space_group": "Fd-3m", "property": "magnetic ground state among collinear orders", "method": {"name": "r²SCAN", "program": "dft", "known_error": "On oxides and halides that come out as metals without a U in our tests, it told rightly whether a magnet has a net moment or is an antiferromagnet in 25 of 44, and gave moments to 32 of 38 that have no magnetic order. Its competing phases and elements may have used any of our builds. Put on one zero, their energies agreed within 0.13 meV per atom in nine of ten, but about one magnetic run in fifty ended in another state."}, "notes": ["The moments are spins alone, and a site's is that within a sphere whose radius is about 0.4 of its atom's shortest bond.", "The values with spin–orbit coupling rest on a further run, with no atom moved and the spins started along c. All the others leave it out.", "Few compounds of Pa have been made, so a missing competing phase is likelier than usual.", "Without a U, r²SCAN can turn an insulating oxide or halide with moments into a metal.", "r²SCAN can give a metal moments that are too large, or that the real one lacks, and can choose the wrong order."], "caution": "Some of these results are doubtful; see the notes after them.", "structure": {"origin_choice": 2, "cell": {"a": 11.411}, "sites": [["Cs", "8a", 0.125, 0.125, 0.125], ["Pa", "16d", 0.5, 0.5, 0.5], ["O", "48f", 0.4339, 0.125, 0.125]], "relaxed_in": "r²SCAN", "starting_structure": "a calculated one from the Alexandria database"}, "values": {"magnetic_order": "ferromagnetic", "kind_of_order_is_decided_in_this_method": false, "net_moment_μB_per_formula_unit": 1.0, "magnetisation_T": 0.063, "site_moments_μB": {"Pa": 0.04, "O": 0.15}, "spin_polarisation_at_fermi_level_percent": -85, "with_spin_orbit": {"sizes_of_spin_moments_μB": {"O": 0.0}, "net_spin_moment_μB_per_formula_unit": 0.0}, "without_it_on_the_same_k_points": {"sizes_of_spin_moments_μB": {"O": 0.15}, "net_spin_moment_μB_per_formula_unit": 0.99}, "list_of_orders": [{"order": "parallel spins", "energy_meV_per_magnetic_atom": 0}, {"order": "no moments", "energy_meV_per_magnetic_atom": 3.1}]}, "ground_state": {"method": "r²SCAN", "program": "dft", "energy_above_hull_meV_per_atom": 123}, "notes_on_the_results": {"notes": ["By their coarse meshes of k-points, the list's energies can be several meV off.", "The polarisation is averaged over about 0.1 eV, and is negative since it favours the minority spin.", "The magnetic order is undecided, since the lowest states are too close to rank with confidence. One of them has no moments, and the values are for another.", "This is the lowest state found from seven collinear starts. The list's distances and energies, per O, are from rougher runs with fewer k-points, on the structure relaxed from parallel spins. With the two compared states relaxed and with the full k-points, the best other state lies 2.8 meV per O higher.", "The majority spin has a gap of 3.63 eV, with the Fermi level within 0.05 eV of its lower edge.", "Its states at the Fermi level have no value with spin–orbit coupling, since the ground state and the further runs with it and without it don't all have the same net moment, which may or may not be the coupling's doing.", "The moments vanish in a run with spin–orbit coupling, so the magnetic order that is given may exist only without it."]}}